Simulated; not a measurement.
{"formula": "LuRh4B4", "space_group": "P4_2/nmc", "property": "orbital make-up of the electronic states", "method": {"name": "r²SCAN, with Löwdin's projections of the states", "program": "our DFT code", "known_error": "In our tests on 61 crystals, our DFT code and VASP agreed within 0.05 eV on a centre and 1 point on a share nine times in ten, but another choice of orbitals often changes a share by 10 to 60% of itself, and typically moves a centre by 0.1 eV, or by 0.3 for an early metal's d and 0.7 for a metal's p."}, "notes": ["Our DFT code projects the states on free atoms' orbitals, made orthogonal by Löwdin's method, and our own script averages over energy, so counts and shares are approximate.", "A shell's centre is the mean energy of the middle 80% of its filled states, over all its element's atoms, and its marks are the means around their 10% and 90% points. Its count includes its share of the bonds, so a formally empty shell has one too.", "Energies are from the Fermi level, and states are counted down to −12 eV, or −17 for Lu 5d and B 2p. A shell may have gaps between its marks, so its centre is a mean and needn't be a level. Weight in a distant band can pull a mark far out, and the centre too.", "Densities of states are of both spins, and are converged to about 5%, except beside narrow peaks and in dips. Those at the Fermi level are averaged over about 0.1 eV, so beside a steep edge they take in its tail.", "The rest of the states lies in shells that aren't named, such as most elements' outer s, or in no orbital, as between the atoms. Most metals' empty p shells aren't projected on, so their neighbours' counts and shares take in part of that weight.", "The d shell of Lu is wide enough to take in part of the neighbours' states, so its weight in the filled states and at the Fermi level can be too high.", "r²SCAN puts Lu's filled 4f levels too high, so their centre is too shallow.", "These states are calculated without spin–orbit coupling, which would split Lu 4f."], "values": {"filled_shells": {"Lu 5d": {"electrons_per_atom": 1.9, "centre_eV": -3.82, "lower_mark_eV": -9.2, "upper_mark_eV": -0.6}, "Lu 4f": {"electrons_per_atom": 14.0, "centre_eV": -5.11, "lower_mark_eV": -5.2, "upper_mark_eV": -5.0}, "Rh 4d": {"electrons_per_atom": 8.1, "centre_eV": -3.66, "lower_mark_eV": -6.6, "upper_mark_eV": -1.3}, "B 2p": {"electrons_per_atom": 2.4, "centre_eV": -4.89, "lower_mark_eV": -8.1, "upper_mark_eV": -1.4}}, "states_at_the_fermi_level_per_eV_per_atom": 0.44, "mean_states_per_eV_per_atom_in_ranges_from_the_fermi_level": {"−1.5 to 0 eV": 0.4, "−0.3 to 0 eV": 0.42, "0 to 0.3 eV": 0.36, "0 to 1.5 eV": 0.39}, "shares_at_the_fermi_level_percent": {"Rh 4d": 53, "B 2p": 25, "Lu 5d": 13, "the rest": 8}, "states_at_the_fermi_level_per_eV_per_atom_of_its_element": {"Lu 5d": 0.52, "Lu 4f": 0.002, "Rh 4d": 0.53, "B 2p": 0.25}}, "structure": {"origin_choice": 2, "cell": {"a": 5.289, "c": 7.372}, "sites": [["Lu", "2a", 0.75, 0.25, 0.75], ["Rh", "8g", 0.25, 0.5014, 0.6031], ["B", "8g", 0.25, 0.0799, 0.898]], "relaxed_in": "r²SCAN", "starting_structure": "a calculated one from the Materials Project"}, "ground_state": {"method": "r²SCAN", "program": "our DFT code", "energy_above_hull_meV_per_atom": 21, "magnetic_order": "none"}, "notes_on_the_results": {"notes": ["Within 1.5 eV of the Fermi level the density of states, per eV and atom and averaged over about 0.1 eV, is highest (0.89) at the lower end of that range. Within 1.5 eV of the Fermi level it is lowest (0.20) at −0.90 eV."]}, "run_times": {"this_property": ["Our DFT code, r²SCAN single point with density of states (18 atoms, 245 k-points, 1,521-point k-mesh for the density of states): 27 s on 16 vCPUs (AMD EPYC)."]}}